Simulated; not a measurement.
{"formula": "BaSrRuO4", "space_group": "I4mm", "property": "Bader charges", "method": {"name": "r²SCAN, with Bader's analysis of the density", "program": "our DFT code", "known_error": "In our tests on over 100 crystals, our DFT code's and VASP's mean charges of an element differed by 0.01 e in the median, and by about 0.3 e at most, in perchlorates, where our DFT code's match a calculation with all the electrons."}, "notes": ["Sites are numbered by element in the order of the structure's list, and are given only where an element's atoms differ by 0.05 e or more.", "A Bader charge is not an oxidation state: in a salt it's usually smaller, and in an alloy it also counts how the atoms share the space.", "Our own script averages the atoms' charges, and gives any maximum of the density on a bond between two like atoms of a non-metal or metalloid to those atoms.", "Electrons between the atoms, as in an electride, count as an atom's unless the density has a maximum there.", "The remaining notes are on the crystal's structure and ground state.", "Without a U, r²SCAN can turn an insulating oxide or halide with moments into a metal.", "r²SCAN can give a metal moments that are too large, or that the real one lacks, and can choose the wrong order."], "caution": "The crystal's structure or ground state is in some doubt; see the notes after the results.", "values": {"mean_charges_e": {"Ba": 1.54, "Sr": 1.61, "Ru": 1.8, "O": -1.24}, "charges_of_unlike_sites_e": {"O1": -1.32, "O2": -1.31, "O3": -1.16}, "mean_basin_volumes_Å3": {"Ba": 22.0, "Sr": 16.8, "Ru": 10.4, "O": 13.1}}, "structure": {"cell": {"a": 3.945, "c": 13.063}, "sites": [["Ba", "2a", 0, 0, 0], ["Sr", "2a", 0, 0, 0.291], ["Ru", "2a", 0, 0, 0.649], ["O", "2a", 0, 0, 0.4887], ["O", "2a", 0, 0, 0.8041], ["O", "4b", 0, 0.5, 0.1534]], "relaxed_in": "r²SCAN", "starting_structure": "a calculated one, made by putting other elements into a structure from the Materials Project or the Crystallography Open Database and relaxing it with the learned potential PET-OMat"}, "ground_state": {"method": "r²SCAN", "program": "our DFT code", "energy_above_hull_meV_per_atom": 19, "magnetic_order": "ferromagnetic", "kind_of_order_is_decided_in_this_method": false}, "notes_on_the_results": {"notes": ["The remaining notes are on the crystal's structure and ground state.", "The magnetic order is undecided, since the lowest states are too close to rank with confidence.", "The Ru ions lie on a symmetry axis and, by a rough count from the net moment, may have their d level partly filled, and no run started from a Jahn–Teller distortion that alternates from ion to ion. So r²SCAN could have missed a gap that needs such a distortion, or an order of the orbitals or charges.", "The ground state leaves out spin–orbit coupling, which is strong on Ru, and can change or remove the moments, and with them the order and any gap."]}, "run_times": {"this_property": ["Our DFT code, r²SCAN single point with Bader charges (7 atoms, 1,600 k-points, spin-polarised): 45 s on 16 vCPUs (AMD EPYC)."]}}